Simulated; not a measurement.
{"formula": "CaThN2", "space_group": "I4_1/amd", "property": "Bader charges", "method": {"name": "r²SCAN, with Bader's analysis of the density", "program": "our DFT code", "known_error": "In our tests on over 100 crystals, our DFT code's and VASP's mean charges of an element differed by 0.01 e in the median, and by about 0.3 e at most, in perchlorates, where our DFT code's match a calculation with all the electrons."}, "notes": ["A Bader charge is not an oxidation state: in a salt it's usually smaller, and in an alloy it also counts how the atoms share the space.", "Our own script averages the atoms' charges, and gives any maximum of the density on a bond between two like atoms of a non-metal or metalloid to those atoms.", "The values leave out spin–orbit coupling.", "The remaining notes are on the crystal's structure and ground state.", "The gap in r²SCAN is typically 20 to 30% too narrow, by our tests.", "With spin–orbit coupling a gap in r²SCAN is usually too narrow, so it needn't be nearer the real one than the gap without."], "values": {"mean_charges_e": {"Ca": 1.46, "Th": 2.34, "N": -1.9}, "mean_basin_volumes_Å3": {"Ca": 12.7, "Th": 19.2, "N": 17.5}}, "structure": {"origin_choice": 2, "cell": {"a": 5.021, "c": 10.628}, "sites": [["Ca", "4a", 0, 0.75, 0.125], ["Th", "4b", 0, 0.25, 0.375], ["N", "8e", 0, 0.25, 0.1444]], "relaxed_in": "r²SCAN", "starting_structure": "a calculated one from the Open Quantum Materials Database"}, "ground_state": {"method": "r²SCAN", "program": "our DFT code", "energy_above_hull_meV_per_atom": 0, "magnetic_order": "none"}, "run_times": {"this_property": ["Our DFT code, r²SCAN single point with Bader charges (8 atoms, 288 k-points): 12 s on 4 vCPUs (Intel Xeon)."]}}